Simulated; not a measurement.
{"formula": "La2Ni4GeP3", "space_group": "P-4m2", "property": "orbital make-up of the electronic states", "method": {"name": "r²SCAN, with Löwdin's projections of the states", "program": "our DFT code", "known_error": "In our tests on 61 crystals, our DFT code and VASP agreed within 0.05 eV on a centre and 1 point on a share nine times in ten, but another choice of orbitals often changes a share by 10 to 60% of itself, and typically moves a centre by 0.1 eV, or by 0.3 for an early metal's d and 0.7 for a metal's p."}, "notes": ["Our DFT code projects the states on free atoms' orbitals, made orthogonal by Löwdin's method, and our own script averages over energy, so counts and shares are approximate.", "A shell's centre is the mean energy of the middle 80% of its filled states, over all its element's atoms, and its marks are the means around their 10% and 90% points. Its count includes its share of the bonds, so a formally empty shell has one too.", "Energies are from the Fermi level, and states are counted down to −12 eV, or −17 for La 5d, Ge 4s, Ge 4p and P 3p. A shell may have gaps between its marks, so its centre is a mean and needn't be a level. Weight in a distant band can pull a mark far out, and the centre too.", "Densities of states are of both spins, and are converged to about 5%, except beside narrow peaks and in dips. Those at the Fermi level are averaged over about 0.1 eV, so beside a steep edge they take in its tail.", "The rest of the states lies in shells that aren't named, such as most elements' outer s, or in no orbital, as between the atoms. Most metals' empty p shells aren't projected on, so their neighbours' counts and shares take in part of that weight.", "The d shell of La is wide enough to take in part of the neighbours' states, so its weight in the filled states and at the Fermi level can be too high.", "The f shell of La is empty in the free atom, so its count is mixed in from other states, and its weight in the filled states and at the Fermi level depends much on the projection."], "values": {"filled_shells": {"La 5d": {"electrons_per_atom": 2.4, "centre_eV": null, "lower_mark_eV": null, "upper_mark_eV": -0.5}, "La 4f": {"electrons_per_atom": 0.2, "centre_eV": -2.09, "lower_mark_eV": -5.7, "upper_mark_eV": -0.3}, "Ni 3d": {"electrons_per_atom": 8.9, "centre_eV": -2.17, "lower_mark_eV": -4.0, "upper_mark_eV": -0.8}, "Ge 4s": {"electrons_per_atom": 1.4, "centre_eV": -8.85, "lower_mark_eV": -11.4, "upper_mark_eV": -3.0}, "Ge 4p": {"electrons_per_atom": 2.8, "centre_eV": -3.78, "lower_mark_eV": null, "upper_mark_eV": -0.8}, "P 3p": {"electrons_per_atom": 3.8, "centre_eV": -4.2, "lower_mark_eV": -6.4, "upper_mark_eV": -1.2}}, "states_at_the_fermi_level_per_eV_per_atom": 0.52, "mean_states_per_eV_per_atom_in_ranges_from_the_fermi_level": {"−1.5 to 0 eV": 0.79, "−0.3 to 0 eV": 0.55, "0 to 0.3 eV": 0.43, "0 to 1.5 eV": 0.3}, "shares_at_the_fermi_level_percent": {"Ni 3d": 48, "P 3p": 19, "La 5d": 16, "Ge 4p": 5, "La 4f": 4, "Ge 4s": 2, "the rest": 7}, "states_at_the_fermi_level_per_eV_per_atom_of_its_element": {"La 5d": 0.41, "La 4f": 0.091, "Ni 3d": 0.62, "Ge 4s": 0.092, "Ge 4p": 0.24, "P 3p": 0.33}}, "structure": {"cell": {"a": 4.081, "c": 9.439}, "sites": [["La", "2g", 0, 0.5, 0.2452], ["Ni", "1a", 0, 0, 0], ["Ni", "1b", 0.5, 0.5, 0], ["Ni", "2g", 0, 0.5, 0.6237], ["Ge", "1c", 0.5, 0.5, 0.5], ["P", "1d", 0, 0, 0.5], ["P", "2g", 0, 0.5, 0.8745]], "relaxed_in": "r²SCAN", "starting_structure": "a calculated one from the Alexandria database"}, "ground_state": {"method": "r²SCAN", "program": "our DFT code", "energy_above_hull_meV_per_atom": 31, "magnetic_order": "none"}, "notes_on_the_results": {"notes": ["Part of La 5d lies far down, among the s bands, which pull its lower mark down to −9.8 eV, and can pull its centre too, which comes out at −3.32 eV, so neither is given as a value.", "Part of Ge 4p lies far down, among the s bands, which pull its lower mark down to −9.3 eV, so that isn't given as a value.", "Within 1.5 eV of the Fermi level the density of states, per eV and atom and averaged over about 0.1 eV, is highest (1.42) at the lower end of that range. Within 1.5 eV of the Fermi level it is lowest (0.23) at +1.35 eV."]}, "run_times": {"this_property": ["Our DFT code, r²SCAN single point with density of states (10 atoms, 324 k-points, 1,792-point k-mesh for the density of states): 34 s on 16 vCPUs (AMD EPYC)."]}}